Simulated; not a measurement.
{"formula": "Ca2Sn3O8", "space_group": "C2/m", "property": "surface energy and band edges", "of": {"face": "(1 0 0)", "termination": "Ca, with 4 O at 1.20 Å beneath it as cut"}, "method": {"name": "r²SCAN on a slab, with HSE06 for the band edges that are marked so", "program": "dft", "known_error": "In our tests on ten faces, ionisation energies were on average 0.4 eV off in HSE06 and 0.8 in r²SCAN, and up to 1.1 and 1.7 too low (MgO), and seven faces' affinities 0.3 and 0.4 eV off on average, and up to 0.9 and 1.2; the surface energy is untested."}, "notes": ["The band edges are the crystal's own, and leave out the face's states in the gap.", "The cut breaks 17.7 Ca–O (2.48 to 2.49 Å) bonds per nm², for the two new faces together.", "The slab is bare and stoichiometric. A learned potential (PET-OMat) chose its cut and starting positions, from which r²SCAN relaxed it, with its middle held. A reconstruction may have been missed.", "The values leave out spin–orbit coupling.", "The remaining notes are on the crystal's structure and ground state.", "The gap in r²SCAN is typically 20 to 30% too narrow, by our tests."], "values": {"surface_energy_J_per_m2": 0.85, "ionisation_energy_eV": 4.53, "electron_affinity_eV": 1.26, "ionisation_energy_hse06_eV": 5.27, "electron_affinity_hse06_eV": 0.95, "gap_at_face_eV": 3.16, "filled_surface_states_above_valence_top_eV": 0.12, "tensile_surface_stress_averaged_over_directions_N_per_m": -1.2, "outer_atoms_move_out_from_slab_middle_A": {"Ca": -0.4}}, "structure": {"cell": {"a": 11.362, "b": 6.349, "c": 5.335, "beta": 110.6}, "sites": [["Ca", "4i", 0.2803, 0, 0.8453], ["Sn", "2a", 0, 0, 0], ["Sn", "4h", 0, 0.2619, 0.5], ["O", "4i", 0.1013, 0, 0.4136], ["O", "4i", 0.392, 0, 0.5585], ["O", "8j", 0.1089, 0.2206, 0.8972]], "relaxed_in": "r²SCAN", "starting_structure": "a calculated one from the Materials Project", "slab": {"atoms": 39, "thickness_A": 16.0, "surface_cell": {"a": 5.34, "b": 6.35, "gamma": 90.0}}}, "ground_state": {"method": "r²SCAN", "program": "dft", "energy_above_hull_meV_per_atom": 17, "magnetic_order": "none"}, "run_times": {"this_property": ["The learned potential PET-OMat, first guess at the structure, which DFT may not use (13 atoms): 10 s on 4 vCPUs (AMD EPYC).", "The learned potential PET-OMat, screening and relaxations of candidate slabs, 3 runs (at most 128 atoms): from 95 s (1 face) to 11 min (15 faces) on 16 vCPUs (AMD EPYC), summing to 16 min.", "r²SCAN relaxation in a fixed cell (26 atoms, 9 k-points, cell with vacuum, 4 steps): 21 s on 4 vCPUs (Intel Xeon 6975P-C).", "r²SCAN relaxation in a fixed cell, 5 runs (9 k-points, cell with vacuum): from 14 s (26 atoms, 5 steps) to 35 s (65 atoms, 5 steps) on 16 vCPUs (AMD EPYC), summing to 1.8 min.", "r²SCAN single point (26 atoms, 16 k-points, cell with vacuum): 3 s on one H100 GPU.", "r²SCAN single point, 7 runs: from 5 s (13 atoms, 80 k-points) to 36 s (65 atoms, 16 k-points, cell with vacuum) on 16 vCPUs (AMD EPYC), summing to 2.5 min.", "r²SCAN single point, 5 runs: from 9 s (13 atoms, 80 k-points) to 24 s (39 atoms, 4 k-points, cell with vacuum) on 4 vCPUs (AMD EPYC), summing to 83 s.", "r²SCAN single point with band energies, 3 runs (16 k-points, cell with vacuum): from 28 s (39 atoms, bands at 22 k-points) to 64 s (65 atoms, bands at 13 k-points) on 16 vCPUs (AMD EPYC), summing to 2.2 min.", "r²SCAN single point with band energies, 2 runs (13 atoms, bands at 1 k-point): 7 s (30 k-points) and 12 s (48 k-points) on 4 vCPUs (AMD EPYC).", "HSE06 single point with band energies, 2 runs (13 atoms, 30 k-points, bands at 1 k-point): 7 to 14 s each on 16 vCPUs (AMD EPYC).", "HSE06 single point, 3 runs (cell with vacuum): from 2.7 min (26 atoms, 6 k-points) to 5.8 min (39 atoms, 4 k-points) on 16 vCPUs (AMD EPYC), summing to 12 min.", "Together these used 9.4 vCPU-hours and 3 s of an H100.", "These runs were for 3 cuts of its faces together."]}}